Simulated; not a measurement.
{"series": "Guests put into the same voids of amorphous MoN, in which only the guest changes", "guest": "Rh", "host": "amorphous MoN", "what": "One extra Rh atom, put in turn into each cell's roomiest void and the roomiest that lies 4.5 Å or more from that, and the lowest way that was found out of the place in which it comes to rest. That can be the site of a host atom, which it has pushed away. These are single hops, often uphill or with neighbours moving too, and not a path across the film.", "method": "Plane-wave PAW DFT in our DFT code, in neutral cells at the host's own lattice, with a Gaussian smearing of 0.1 eV and no vibrational terms. r²SCAN relaxed the atoms to about 0.025 eV/Å, and ran climbing-image elastic bands to 0.06, at the one k-point (¼, ¼, ¼) and without the program's default test that a top has only one unstable direction. Its energies are single points with a search for lower electronic states, on a shifted 2×2×2 mesh, with a smooth cutoff centred on 510 eV, and are extrapolated to no smearing. PBEsol and RPBE have the same structures, scaled to the host's volume in that functional, with no relaxation or search of their own, so a very low barrier can come out negative. They start from r²SCAN's state, or for a foreign guest from V to Ni afresh, with a moment on it.", "search": "The learned potential PET-MAD-S 1.6 let the guest fall, up to six times, to any lower state that it found within 2 Å or behind a barrier under 0.3 eV. It then pulled it in up to 16 directions until it rested in a well 2 Å or more away, and relaxed up to six of those paths. r²SCAN ran up to four of the lowest. From r²SCAN's start, another learned potential then made bands to up to 32 points around the guest, and r²SCAN ran up to three of the lowest. Where r²SCAN met a lower start, both searches proposed again from there, for up to six rounds in all. r²SCAN's lowest band from the last start that moves the guest 1.8 Å or more is given, with any that ends in a well preferred. In 2 of the voids a like guest's result pointed to a much lower path or site, so its path, or its whole structure with this guest in its place, was tried too, with more rounds from any lower start. ", "definitions": "The solution energy is the cell's with the guest, less the host's and that of an atom of the guest's element. Where the host relaxed to a lower state once the guest was taken out, that state is the reference (host_settled_by_eV). The barrier is the path's top over its start, and the top over the element is the sum of those two. Any settling of the glass along the path counts in its top and end. An element's reference is its crystal, relaxed in each functional: face-centred cubic Rh. A rate is (kT/h) exp(−barrier/kT), with that prefactor assumed, for a guest that is already at the start. It ignores the hop back, and so is no rate of diffusion. Neighbours lie within 0.45 Å of the sum of the two covalent radii. Charges and volumes are Bader's, and are null where the program warned of unstable basins at or beside the guest, and for Be, whose charges proved erratic. Moments are Hirshfeld's, and in a host that is otherwise no magnet a small one on the cell alone may be an artefact. atoms_near lists those within 3.6 Å of the guest, by their x, y and z from it in Å. band is at the one k-point, and gives each image's distance of the guest from its start in Å, and its energy in eV. Of the other bands, an unfinished one was usually stopped as too high, so its top is no saddle, and one to no well ends under 0.05 eV below its top. band's_warnings are the program's own codes. estimated_change_at_a_relaxed_volume_eV comes from the pressures and the bulk modulus, and isn't included in any value.", "lab_check": "This missed its check. It rests on three loose measurements of Cu's activation energy, with a mark of 25% on average. The last probably includes the energy of solution, and our mean top over the element is 58% under it. We found no value that we could use for amorphous Ta–N, Ta–Si–N, Ti–Si–N, W–N or a carbide. In 32 scored cases in metallic glasses the same barrier was on average 53% off, and too low in all. So these single hops' barriers and rates shouldn't be taken for those of long-range diffusion. No solution energy was checked.", "known_errors": "Sites differ, so in nitrides and carbides a case's mean solution energy has a standard error of about 0.24 eV (34% of its typical size), and its mean barrier one of 0.23 eV (18%). In other hosts those are 0.16 eV (26%) and 0.18 eV (16%). A missed path leaves a barrier too high, and a missed site leaves a solution energy too high and usually its barrier too low. A settling of the glass that no run exposed counts as binding, and leaves a solution energy too low. The later rounds of the search lowered the first round's top by over 0.1 eV in 161 of 791 voids. In 5% of hops the motion across the top is chiefly the host's, so the barrier of the guest's own step may differ. In 15 cases, a search twice as hard from another seed moved 90 solution energies by a mean of 0.24 eV (31% of their mean size): 22 down and 14 up by over 0.1 eV, and at worst by 2.0. It moved 88 barriers by a mean of 0.29 eV (22% of their mean size): 22 down and 24 up by over 0.1 eV, and at worst by 2.5. It moved those 15 cases' mean barriers by a mean of 0.16 eV (12% of their mean size). Going from the one k-point to the mesh moved 1309 barriers of voids and vacancies by a mean of 0.05 eV (5% of their mean size), and a 3×3×3 mesh then moved 16 voids' barriers by a mean of 0.02 eV (1% of their mean size). VASP's r²SCAN, on the same structures, differed from 23 barriers by a mean of 0.005 eV (0.5% of their mean size). The test of a top's order left 13 voids' barriers unchanged, 12 of them in metallic glasses. Three more, in trial cells of nitrides, gave no comparison, as the repeat found a lower start. No larger cell was tried.", "the_host": {"cells": "3 periodic cells with no surface, chosen from four or five for a low energy and no strong Bragg peak, though so small a cell can be partly ordered or demixed. Learned potentials quenched them from the melt (NEP89, under 1 GPa, at about 400 K/ps; PET-MAD-S 1.6 at about 200 K/ps), with springs to keep hot anions from pairing. The learned PET-MAD-S 1.6 annealed each briefly and kept whichever of 430 or more local disturbances, swaps of unlike atoms among them, lowered it, and r²SCAN relaxed it to about zero stress. Such a glass can still settle further, and a deposited film can be more porous, less pure or crystalline.", "atoms_in_a_cell": {"Mo": 56, "N": 56}, "in_r²SCAN_without_spin": {"density_g_cm3": 7.95, "one_cell's_rough_bulk_modulus_GPa": 240, "states_at_the_Fermi_level_per_eV_and_atom": 0.39, "mean_Bader_charges_e": {"Mo": 1.4, "N": -1.4}}}, "over_the_voids": {"solution_energy_eV": {"count": 6, "r²SCAN's_range": [0.22, 0.96], "r²SCAN's_standard_error": 0.12, "methods'_agreement_beyond_0.05_eV": {"on_each_member's_sign": {"agree": 4, "disagree": 2}, "on_each_pair's_order": {"agree": 11, "disagree": 3, "too_close_to_tell": 1}}}, "barrier_eV": {"count": 6, "r²SCAN's_range": [0.6, 1.4], "r²SCAN's_standard_error": 0.12, "methods'_agreement_beyond_0.05_eV": {"on_each_member's_sign": {"agree": 6, "disagree": 0}, "on_each_pair's_order": {"agree": 11, "disagree": 2, "too_close_to_tell": 2}}}, "top_over_the_element_eV": {"count": 6, "r²SCAN's_range": [1.56, 1.95], "r²SCAN's_standard_error": 0.07, "methods'_agreement_beyond_0.05_eV": {"on_each_member's_sign": {"agree": 6, "disagree": 0}, "on_each_pair's_order": {"agree": 9, "disagree": 4, "too_close_to_tell": 2}}}}, "voids": [{"cell": 1, "took_the_site_of_a_host_atom": "N", "solution_energy_eV": {"r²SCAN": 0.28, "PBEsol": -0.17, "RPBE": 0.53}, "barrier_eV": {"r²SCAN": 1.3, "PBEsol": 1.24, "RPBE": 1.32}, "top_over_the_element_eV": {"r²SCAN": 1.58, "PBEsol": 1.07, "RPBE": 1.84}, "end_over_start_eV": {"r²SCAN": 1.19, "PBEsol": 1.17, "RPBE": 1.24}, "log10_of_the_hop's_rate_per_s": {"100 °C": {"r²SCAN": -4.7, "PBEsol": -3.9, "RPBE": -4.9, "spread": 1.0}, "400 °C": {"r²SCAN": 3.4, "PBEsol": 3.9, "RPBE": 3.3, "spread": 0.6}}, "in_r²SCAN": {"start's_distance_from_the_void_Å": 1.5, "at_the_start": {"neighbours": {"Mo": {"count": 7, "shortest_Å": 2.41, "mean_Å": 2.74}}, "charge_e": -0.56, "volume_Å³": 18.2, "moment_μB": 0.0, "atoms_near": "Mo 1.23 -2.06 0.19; Mo -2.13 -1.14 -0.84; Mo 1.48 2.15 0.56; Mo 0.14 -1.44 -2.39; N 1.30 1.08 2.25; N -1.51 0.11 2.39; Mo 2.04 0.65 -1.90; N 2.06 -1.31 -1.61; Mo -0.54 1.30 -2.58; Mo -0.90 -1.77 2.19; N -2.98 0.61 -0.33; N -1.68 -0.40 -2.64; N 1.06 2.48 -1.64; N -0.21 2.94 1.34; N 3.12 1.04 -0.09; N -1.80 2.49 -1.47; Mo 2.11 -0.73 2.63; N 0.01 -3.29 1.15; N 3.01 -1.58 0.99; Mo -0.38 3.49 -0.57; Mo -3.24 -0.10 1.47"}, "host_atoms_displaced_over_1_Å_at_the_start": {"N": 3}, "rise_in_the_cell's_pressure_on_insertion_GPa": -0.35, "estimated_change_at_a_relaxed_volume_eV": {"solution_energy": 0.0, "barrier": 0.0}, "at_the_top": {"neighbours": {"Mo": {"count": 7, "shortest_Å": 2.64, "mean_Å": 2.84}, "N": {"count": 3, "shortest_Å": 2.05, "mean_Å": 2.1}}, "charge_e": 0.15, "volume_Å³": 15.7, "moment_μB": 0.0, "atoms_near": "N 1.05 1.56 0.81; N -1.63 -0.82 -1.04; N -0.21 -1.14 1.80; Mo -2.07 -1.38 0.88; Mo 0.93 2.27 -1.07; N -0.30 1.37 -2.30; Mo -2.36 1.41 -0.09; Mo -0.60 2.04 1.83; Mo -0.58 -2.52 -1.14; Mo 2.77 0.83 0.03; N -2.43 0.64 1.77; N 2.59 -0.23 1.72; N -1.08 3.03 -0.21; Mo 0.83 0.03 -3.15; N 2.38 1.17 -2.14; N -0.17 -1.72 -3.03; Mo 0.36 -3.05 1.67; Mo 1.25 -0.74 3.27"}, "moving_most_across_the_top": "Mo, 2.8 Å from the guest", "at_the_end": {"neighbours": {"Mo": {"count": 7, "shortest_Å": 2.64, "mean_Å": 2.84}, "N": {"count": 4, "shortest_Å": 1.99, "mean_Å": 2.14}}, "charge_e": 0.3, "volume_Å³": 15.1, "moment_μB": 0.0}, "jump_Å": 2.04, "neighbours_left_behind": 4, "other_atoms_that_moved_over_1_Å": [], "band": [[0.0, 0.0], [0.4, 0.26], [0.8, 0.63], [1.2, 0.79], [1.5, 0.86], [1.8, 1.11], [1.9, 1.28], [1.9, 1.28], [2.0, 1.22]], "other_bands'_tops_eV": ["1.74", "1.92 (unfinished)", "2.00 (unfinished)", "2.03 (unfinished)", "2.03 (unfinished)", "2.04 (unfinished)"], "moved_with_spin": false, "rise_in_the_cell's_pressure_from_start_to_top_GPa": 0.05}}, {"cell": 1, "solution_energy_eV": {"r²SCAN": 0.55, "PBEsol": 0.46, "RPBE": 0.74}, "barrier_eV": {"r²SCAN": 1.04, "PBEsol": 0.9, "RPBE": 0.97}, "top_over_the_element_eV": {"r²SCAN": 1.59, "PBEsol": 1.37, "RPBE": 1.7}, "end_over_start_eV": {"r²SCAN": -0.16, "PBEsol": -0.35, "RPBE": -0.2}, "log10_of_the_hop's_rate_per_s": {"100 °C": {"r²SCAN": -1.1, "PBEsol": 0.7, "RPBE": -0.2, "spread": 1.8}, "400 °C": {"r²SCAN": 5.4, "PBEsol": 6.4, "RPBE": 5.9, "spread": 1.0}}, "in_r²SCAN": {"start's_distance_from_the_void_Å": 0.8, "at_the_start": {"neighbours": {"Mo": {"count": 6, "shortest_Å": 2.56, "mean_Å": 2.74}, "N": {"count": 3, "shortest_Å": 2.0, "mean_Å": 2.09}}, "charge_e": 0.18, "volume_Å³": 14.9, "moment_μB": 0.0}, "host_atoms_displaced_over_1_Å_at_the_start": {}, "rise_in_the_cell's_pressure_on_insertion_GPa": 1.83, "estimated_change_at_a_relaxed_volume_eV": {"solution_energy": -0.06, "barrier": 0.03}, "at_the_top": {"neighbours": {"Mo": {"count": 6, "shortest_Å": 2.6, "mean_Å": 2.78}, "N": {"count": 4, "shortest_Å": 2.04, "mean_Å": 2.29}}, "charge_e": 0.22, "volume_Å³": 15.4, "moment_μB": 0.0, "atoms_near": "N -0.61 1.95 0.04; N 1.19 0.12 -1.66; N 0.09 -2.49 0.27; N -1.43 -0.20 2.12; Mo 2.04 -1.60 -0.24; Mo 0.29 1.86 -1.80; Mo -2.29 0.85 -0.98; Mo 0.07 -1.67 2.09; N -2.58 -1.05 -0.35; Mo -1.48 1.72 1.68; N 1.43 0.01 2.64; N 3.01 0.05 0.40; Mo -1.68 -2.76 -0.74; N -2.01 -0.11 -2.73; Mo 3.04 0.88 -1.49"}, "moving_most_across_the_top": "the guest", "at_the_end": {"neighbours": {"Mo": {"count": 6, "shortest_Å": 2.61, "mean_Å": 2.78}, "N": {"count": 3, "shortest_Å": 1.98, "mean_Å": 2.09}}, "charge_e": 0.2, "volume_Å³": 15.9, "moment_μB": 0.0}, "jump_Å": 2.6, "neighbours_left_behind": 6, "other_atoms_that_moved_over_1_Å": [], "band": [[0.0, 0.0], [0.3, 0.16], [0.8, 0.63], [1.2], [1.6, 0.74], [2.1, 0.39], [2.5, -0.11], [2.6, -0.25]], "other_bands'_tops_eV": ["0.93", "0.93", "1.86", "1.87 (unfinished)"], "moved_with_spin": false, "rise_in_the_cell's_pressure_from_start_to_top_GPa": -0.56}}, {"cell": 2, "solution_energy_eV": {"PBEsol": 0.33, "RPBE": 0.8}, "barrier_eV": {"PBEsol": 1.6, "RPBE": 1.12}, "top_over_the_element_eV": {"PBEsol": 1.93, "RPBE": 1.92}, "end_over_start_eV": {"PBEsol": 0.7, "RPBE": 0.48}, "log10_of_the_hop's_rate_per_s": {"100 °C": {"r²SCAN": -4.4, "PBEsol": -8.7, "RPBE": -2.2, "spread": 6.5}, "400 °C": {"r²SCAN": 3.6, "PBEsol": 1.2, "RPBE": 4.8, "spread": 3.6}}, "host_settled_by_eV": {"r²SCAN": 0.27}, "in_r²SCAN": {"start's_distance_from_the_void_Å": 0.6, "at_the_start": {"neighbours": {"Mo": {"count": 8, "shortest_Å": 2.56, "mean_Å": 2.87}, "N": {"count": 3, "shortest_Å": 2.13, "mean_Å": 2.17}}, "charge_e": 0.02, "volume_Å³": 15.2, "moment_μB": 0.0}, "host_atoms_displaced_over_1_Å_at_the_start": {"N": 1}, "rise_in_the_cell's_pressure_on_insertion_GPa": 0.53, "estimated_change_at_a_relaxed_volume_eV": {"solution_energy": -0.01, "barrier": -0.13}, "at_the_top": {"neighbours": {"Mo": {"count": 6, "shortest_Å": 2.3, "mean_Å": 2.79}, "N": {"count": 3, "shortest_Å": 2.14, "mean_Å": 2.29}}, "charge_e": -0.02, "volume_Å³": 16.1, "moment_μB": 0.0, "cell's_moment_μB": 0.6}, "moving_most_across_the_top": "the guest", "at_the_end": {"neighbours": {"Mo": {"count": 6, "shortest_Å": 2.3, "mean_Å": 2.74}, "N": {"count": 2, "shortest_Å": 1.97, "mean_Å": 2.04}}, "charge_e": -0.05, "volume_Å³": 16.6, "moment_μB": 0.0, "cell's_moment_μB": 0.4}, "jump_Å": 3.24, "neighbours_left_behind": 9, "other_atoms_that_moved_over_1_Å": ["Mo 1.7"], "band": [[0.0, 0.0], [0.1, 0.32], [0.1, 0.55], [0.1, 0.23], [0.1, 0.07], [0.7, 0.67], [1.5, 1.37], [2.3, 1.08], [2.9, 0.84], [3.2, 0.66]], "other_bands'_tops_eV": ["1.38", "1.55", "2.01 (unfinished)", "2.03 (unfinished)", "1.59 (unfinished)"], "moved_with_spin": false, "rise_in_the_cell's_pressure_from_start_to_top_GPa": 2.17}}, {"cell": 2, "doubts": ["Some of these results are doubtful; see the notes after them."], "solution_energy_eV": {"r²SCAN": 0.22, "PBEsol": -0.08, "RPBE": 0.22}, "barrier_eV": {"r²SCAN": 1.4, "PBEsol": 1.46, "RPBE": 1.41}, "top_over_the_element_eV": {"r²SCAN": 1.61, "PBEsol": 1.37, "RPBE": 1.63}, "end_over_start_eV": {"r²SCAN": 1.14, "PBEsol": 1.23, "RPBE": 1.2}, "log10_of_the_hop's_rate_per_s": {"100 °C": {"r²SCAN": -6.0, "PBEsol": -6.8, "RPBE": -6.1, "spread": 0.8}, "400 °C": {"r²SCAN": 2.7, "PBEsol": 2.2, "RPBE": 2.6, "spread": 0.5}}, "host_settled_by_eV": {"r²SCAN": 0.32}, "in_r²SCAN": {"start's_distance_from_the_void_Å": 0.7, "at_the_start": {"neighbours": {"Mo": {"count": 7, "shortest_Å": 2.47, "mean_Å": 2.79}, "N": {"count": 2, "shortest_Å": 2.02, "mean_Å": 2.13}}, "charge_e": -0.3, "volume_Å³": 17.0, "moment_μB": 0.0}, "host_atoms_displaced_over_1_Å_at_the_start": {"Mo": 1, "N": 6}, "rise_in_the_cell's_pressure_on_insertion_GPa": 1.74, "estimated_change_at_a_relaxed_volume_eV": {"solution_energy": 0.01, "barrier": 0.01}, "at_the_top": {"neighbours": {"Mo": {"count": 7, "shortest_Å": 2.66, "mean_Å": 2.82}, "N": {"count": 2, "shortest_Å": 2.03, "mean_Å": 2.18}}, "charge_e": -0.07, "volume_Å³": 16.0, "moment_μB": 0.0, "cell's_moment_μB": 0.3}, "moving_most_across_the_top": "N, 2.0 Å from the guest", "at_the_end": {"neighbours": {"Mo": {"count": 8, "shortest_Å": 2.52, "mean_Å": 2.81}, "N": {"count": 2, "shortest_Å": 2.13, "mean_Å": 2.21}}, "charge_e": -0.37, "volume_Å³": 17.1, "moment_μB": 0.0, "cell's_moment_μB": 0.7}, "jump_Å": 2.17, "neighbours_left_behind": 4, "other_atoms_that_moved_over_1_Å": ["N 1.4", "Mo 1.3", "N 1.2"], "band": [[0.0, 0.0], [0.3, 0.32], [0.5, 0.67], [1.0, 1.25], [1.2, 1.32], [1.2, 1.05], [1.1, 0.9], [1.5, 1.41], [1.9, 1.37], [2.0, 1.1], [2.2, 1.26]], "band's_warnings": ["neb_end_point"], "other_bands'_tops_eV": ["1.88", "2.07", "2.00 (unfinished)", "2.19 (unfinished)", "2.30 (unfinished)", "2.29 (unfinished)"], "proposed_paths_that_gave_no_band": 1, "moved_with_spin": false, "rise_in_the_cell's_pressure_from_start_to_top_GPa": -0.48}, "notes_on_the_results": {"doubts": ["The host settled by 0.3 eV around this guest, so its cell is no longer quite the one that other guests met."]}}, {"cell": 3, "solution_energy_eV": {"r²SCAN": 0.96, "PBEsol": 0.63, "RPBE": 0.89}, "barrier_eV": {"r²SCAN": 0.6, "PBEsol": 0.62, "RPBE": 0.65}, "top_over_the_element_eV": {"r²SCAN": 1.56, "PBEsol": 1.25, "RPBE": 1.54}, "end_over_start_eV": {"r²SCAN": 0.33, "PBEsol": 0.33, "RPBE": 0.27}, "log10_of_the_hop's_rate_per_s": {"100 °C": {"r²SCAN": 4.8, "PBEsol": 4.5, "RPBE": 4.2, "spread": 0.6}, "400 °C": {"r²SCAN": 8.7, "PBEsol": 8.5, "RPBE": 8.3, "spread": 0.4}}, "in_r²SCAN": {"start's_distance_from_the_void_Å": 0.6, "at_the_start": {"neighbours": {"Mo": {"count": 7, "shortest_Å": 2.62, "mean_Å": 3.05}, "N": {"count": 3, "shortest_Å": 2.02, "mean_Å": 2.03}}, "charge_e": 0.27, "volume_Å³": 16.6, "moment_μB": 0.0, "cell's_moment_μB": 0.1, "atoms_near": "N -1.49 -0.62 1.22; N 1.33 0.56 1.43; N 0.85 0.40 -1.81; Mo 1.55 2.00 -0.67; Mo -1.81 -2.03 -0.19; Mo -2.71 0.53 -0.13; N 1.97 -1.91 -1.08; N -0.83 -2.19 -1.87; Mo -0.59 1.36 -2.78; N -0.89 1.97 2.32; Mo 3.21 -0.32 -0.66; Mo 0.74 -1.34 -2.97; Mo 2.37 -0.94 2.26; N -0.55 3.05 -1.56; Mo 0.73 1.04 3.25; Mo -0.95 -2.24 2.58"}, "host_atoms_displaced_over_1_Å_at_the_start": {"Mo": 1, "N": 2}, "rise_in_the_cell's_pressure_on_insertion_GPa": 2.42, "estimated_change_at_a_relaxed_volume_eV": {"solution_energy": -0.11, "barrier": 0.04}, "at_the_top": {"neighbours": {"Mo": {"count": 8, "shortest_Å": 2.48, "mean_Å": 3.04}, "N": {"count": 4, "shortest_Å": 2.07, "mean_Å": 2.21}}, "charge_e": 0.27, "volume_Å³": 15.7, "moment_μB": 0.0}, "moving_most_across_the_top": "the guest", "at_the_end": {"neighbours": {"Mo": {"count": 6, "shortest_Å": 2.52, "mean_Å": 2.7}, "N": {"count": 2, "shortest_Å": 2.03, "mean_Å": 2.05}}, "charge_e": -0.08, "volume_Å³": 16.0, "moment_μB": 0.0, "cell's_moment_μB": 0.3}, "jump_Å": 2.18, "neighbours_left_behind": 7, "other_atoms_that_moved_over_1_Å": [], "band": [[0.0, 0.0], [0.2, 0.09], [0.3, 0.3], [0.8, 0.69], [1.3, 0.57], [2.0, 0.46], [2.2, 0.31]], "other_bands'_tops_eV": ["0.69", "0.94 (unfinished)", "1.96 (unfinished)", "2.11 (unfinished)"], "proposed_paths_that_gave_no_band": 1, "moved_with_spin": false, "rise_in_the_cell's_pressure_from_start_to_top_GPa": -0.56}}, {"cell": 3, "doubts": ["Some of these results are doubtful; see the notes after them."], "solution_energy_eV": {"r²SCAN": 0.79, "PBEsol": 0.49, "RPBE": 0.94}, "barrier_eV": {"r²SCAN": 1.17, "PBEsol": 1.27, "RPBE": 1.13}, "top_over_the_element_eV": {"r²SCAN": 1.95, "PBEsol": 1.76, "RPBE": 2.07}, "end_over_start_eV": {"r²SCAN": 1.16, "PBEsol": 1.1, "RPBE": 1.0}, "log10_of_the_hop's_rate_per_s": {"100 °C": {"r²SCAN": -2.8, "PBEsol": -4.3, "RPBE": -2.3, "spread": 2.0}, "400 °C": {"r²SCAN": 4.4, "PBEsol": 3.6, "RPBE": 4.7, "spread": 1.1}}, "host_settled_by_eV": {"r²SCAN": 0.31}, "in_r²SCAN": {"start's_distance_from_the_void_Å": 0.2, "at_the_start": {"neighbours": {"Mo": {"count": 9, "shortest_Å": 2.6, "mean_Å": 2.88}, "N": {"count": 3, "shortest_Å": 2.01, "mean_Å": 2.2}}, "charge_e": 0.02, "volume_Å³": 14.7, "moment_μB": 0.0, "atoms_near": "N 0.85 -1.80 0.29; N -1.60 1.10 -0.88; N 2.36 0.48 0.48; Mo -2.31 -0.84 -0.84; Mo 2.20 -1.06 -1.11; Mo 1.21 1.81 1.67; N -0.79 1.57 2.12; Mo -0.99 -1.39 2.18; Mo -0.87 2.65 0.34; N -0.88 -1.48 -2.32; N 1.47 0.27 -2.47; Mo 1.01 2.15 -1.79; Mo -0.70 0.56 -2.85; N -2.70 -0.52 1.20; Mo 2.30 -1.02 1.79; N 1.06 3.09 0.05; Mo 0.09 -3.06 -1.26"}, "host_atoms_displaced_over_1_Å_at_the_start": {"N": 1}, "rise_in_the_cell's_pressure_on_insertion_GPa": 1.04, "estimated_change_at_a_relaxed_volume_eV": {"solution_energy": -0.05, "barrier": -0.11}, "at_the_top": {"neighbours": {"Mo": {"count": 5, "shortest_Å": 2.49, "mean_Å": 2.68}, "N": {"count": 4, "shortest_Å": 2.02, "mean_Å": 2.19}}, "charge_e": 0.21, "volume_Å³": 15.3, "moment_μB": 0.0, "cell's_moment_μB": 0.5, "atoms_near": "N 0.03 1.15 -1.66; N 0.18 1.20 1.66; N -1.74 -1.14 0.50; Mo 0.05 2.49 0.01; N 1.42 -2.12 -0.07; Mo -1.50 -1.53 -1.49; Mo 0.01 -2.03 1.64; Mo 2.15 1.37 1.10; Mo -1.62 0.42 2.38; N 3.24 0.06 -0.10; N 2.01 2.69 -0.52; N 0.03 -1.84 -2.86; Mo 0.25 0.20 -3.48; Mo 2.02 1.67 -2.31; N -2.49 2.05 1.42"}, "moving_most_across_the_top": "the guest", "at_the_end": {"neighbours": {"Mo": {"count": 6, "shortest_Å": 2.52, "mean_Å": 2.7}, "N": {"count": 3, "shortest_Å": 2.02, "mean_Å": 2.14}}, "charge_e": 0.15, "volume_Å³": 14.3, "moment_μB": 0.0}, "jump_Å": 2.82, "neighbours_left_behind": 9, "other_atoms_that_moved_over_1_Å": [], "band": [[0.0, 0.0], [0.0, 0.04], [0.1, 0.08], [0.6, 1.02], [1.2, 1.23], [1.6, 1.15], [1.7, 1.0], [1.6, 1.05], [2.0, 1.13], [2.6, 1.13], [2.8, 1.18]], "band's_warnings": ["neb_end_point"], "other_bands'_tops_eV": ["1.44", "1.94 (unfinished)", "2.08 (unfinished)", "2.10 (unfinished)", "2.48 (unfinished)", "3.34 (unfinished)"], "moved_with_spin": false, "rise_in_the_cell's_pressure_from_start_to_top_GPa": 1.29}, "notes_on_the_results": {"doubts": ["The end lies under 0.05 eV below the top, on the band or in the single points, so the guest may fall straight back.", "The host settled by 0.3 eV around this guest, so its cell is no longer quite the one that other guests met."]}}], "run_times": ["a search for paths on the learned potential PET-MAD-S 1.6 (113 atoms): 7,188 s on 16 vCPUs (AMD EPYC).", "r²SCAN relaxations and elastic bands in our DFT code, for a guest in a void, 18 runs (113 atoms): 64 to 320 s each on one H200.", "searches for saddles and their ends with a learned potential, and not DFT, 10 runs (113 atoms): 39 to 179 s each on one shared H100.", "a search for paths on the learned potential PET-MAD-S 1.6, 6 runs (113 atoms): 1,311 to 3,543 s each on 4 vCPUs (AMD EPYC).", "r²SCAN relaxations and elastic bands in our DFT code, for a guest in a void, 6 runs (113 atoms): 31 to 106 s each on one H100.", "searches for lower electronic states, and single points in r²SCAN, PBEsol and RPBE, in our DFT code, 3 runs (112 to 113 atoms): 51 to 110 s each on one H100.", "searches for lower electronic states, and single points in r²SCAN, PBEsol and RPBE, in our DFT code, 9 runs (112 to 113 atoms): 28 to 129 s each on one H200.", "r²SCAN relaxation of an element's crystal in our DFT code (1 atoms): 9 s on 8 vCPUs (AMD EPYC).", "PBEsol relaxation of an element's crystal in our DFT code (1 atoms): 7 s on 8 vCPUs (AMD EPYC).", "RPBE relaxation of an element's crystal in our DFT code (1 atoms): 9 s on 8 vCPUs (AMD EPYC)."]}